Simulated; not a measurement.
{"formula": "Tc(CO)3(OH)·H2O", "space_group": "I-4", "property": "effective masses", "method": {"name": "r²SCAN+rVV10 without spin–orbit coupling or phonons, as the bare bands' conductivity masses, averaged over each edge's carriers at 300 K", "program": "The DFT code and BoltzTraP2 26.3.1"}, "notes": ["A carrier's mass is the harmonic mean over directions.", "The distance to the next band is the least at one k-point, among the states within 0.1 eV of the edge.", "A density-of-states mass gives the effective density of states at 300 K, and can lie under the conductivity mass where a band isn't parabolic.", "Values are capped at 50 mₑ. A heavier mass is only rough, and the interpolation's noise can make it far too light.", "Coordinates of k are in the reciprocal axes of the conventional cell.", "The remaining notes are on the crystal's structure and ground state.", "In a crystal of molecules, the gap in r²SCAN+rVV10 was typically 35 to 45% narrower than by G₀W₀ in our tests."], "caution": "Some of these results are doubtful; see the notes after them.", "structure": {"cell": {"a": 11.473, "c": 8.718}, "sites": [["Tc", "8g", 0.035, 0.1473, 0.1356], ["H", "8g", 0.0149, 0.2986, 0.6374], ["H", "8g", 0.0361, 0.1835, 0.8306], ["H", "8g", 0.0717, 0.3848, 0.7508], ["C", "8g", 0.0255, 0.165, 0.3497], ["C", "8g", 0.0388, 0.7061, 0.1198], ["C", "8g", 0.1783, 0.2264, 0.1415], ["O", "8g", 0.0067, 0.3293, 0.7403], ["O", "8g", 0.0274, 0.1114, 0.8894], ["O", "8g", 0.0154, 0.1804, 0.48], ["O", "8g", 0.0815, 0.6156, 0.1066], ["O", "8g", 0.2271, 0.7675, 0.3526]], "relaxed_in": "r²SCAN+rVV10", "starting_structure": "a measured one from the Crystallography Open Database"}, "values": {"electron_mass_mₑ": 2.5, "electron_masses_by_direction_mₑ": {"in the ab plane": 2.0, "along c": 5.2}, "electron_density_of_states_mass_mₑ": 3.7, "effective_density_of_conduction_states_at_300_K_per_cm3": 1.8e+20, "conduction_bottom_at": "zone-boundary point k = (0.5, 0.5, 0)", "distance_to_the_next_conduction_band_eV": 0.08, "hole_mass_mₑ": "over 50", "hole_masses_by_direction_mₑ": {"in the ab plane": 38, "along c": "over 50"}, "hole_density_of_states_mass_mₑ": 27, "effective_density_of_valence_states_at_300_K_per_cm3": 3.4e+21, "valence_top_at": "zone-boundary point k = (0.5, 0, 0.5)", "distance_to_the_next_valence_band_eV": 0.0}, "ground_state": {"method": "r²SCAN+rVV10", "program": "dft", "energy_above_hull_meV_per_atom": 107, "magnetic_order": "none"}, "notes_on_the_results": {"notes": ["The valence band comes within 0.02 eV of its top at the zone-boundary point k = (0.5, 0.5, 0) too.", "Holes, whose edge lies at the zone-boundary point k = (0.5, 0, 0.5): 38.3 mₑ in the ab plane and 150 along c, with a harmonic mean of 51. Their band comes within 0.02 eV of that edge at the zone-boundary point k = (0.5, 0.5, 0), where the gap counts as direct. Their density-of-states mass, with all bands and valleys, is 26.6 mₑ. At the edge's own wavevector, the next band lies 0.05 eV lower. Among the states within 0.1 eV of the edge, that vertical distance falls to zero.", "The remaining notes are on the crystal's structure and ground state.", "Its volume ends 9% smaller than in the measured structure from which it began. The calculation leaves out thermal and zero-point expansion."], "on_the_method": {"known_error": "We have no test on crystals of molecules or on bands as narrow as its holes', whose masses depend strongly on the functional, and whose real carriers often hop as small polarons."}}, "run_times": {"this_property": ["r²SCAN+rVV10 single point with band energies, 5 runs (48 atoms, 3×3×3 k-mesh): from 11 s (bands at 18 k-points) to 3.1 min (bands at 320 k-points) on 16 vCPUs, summing to 7.0 min.", "BoltzTraP2, band interpolation and Boltzmann transport (48 atoms, 13 bands, 176 irreducible k-points): 3 s on 4 vCPUs (AMD EPYC).", "Together these used 1.9 vCPU-hours."]}}